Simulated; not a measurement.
{"formula": "Ba3Mn2V4O14F2", "space_group": "C2/m", "property": "relaxed structure and formation energy", "method": {"name": "r²SCAN+U (U = 1.7 eV on Mn and 1 eV on V)", "program": "dft", "known_error": "On oxides and halides with a U in our tests, it missed measured formation enthalpies by 0.03 eV per atom and volumes by 1% on average. Its competing phases and elements may have used any of our builds. Put on one zero, their energies agreed within 0.13 meV per atom in nine of ten, but about one magnetic run in fifty ended in another state."}, "notes": ["The hull is built from a list of measured and predicted phases of these elements, in the same method. Most of those were relaxed by a learned potential and then loosely by DFT, which in a few left the potential's cell as it was.", "The energies of the metals with a U, and of O₂, F₂ and Cl₂, each have a shift that is fitted to measured formation enthalpies.", "In our tests on fluorides of Cr and Co, the method favoured the metal's higher valence by about 0.2 eV per metal atom, which bears on the energy above the hull.", "A label such as Ba1 counts that element's sites, in the structure's order.", "The formation energy is relative to bcc Ba, Mn's fitted energy, V's fitted energy, O₂'s fitted energy and F₂'s fitted energy.", "Our list of phases has no other structure of this formula, so none was compared.", "Its gap is called direct or indirect in the zone of the magnetic cell, which is twice as large as the crystal's primitive cell and folds its bands.", "In our tests on oxides of divalent Mn or Ni, the gap in r²SCAN with a U was mostly too narrow, by up to 1.8 eV.", "r²SCAN+U can choose the wrong magnetic order, or give one to a crystal that really has none."], "values": {"formation_energy_eV_per_atom": -2.839, "energy_above_hull_meV_per_atom": 0, "band_gap_eV": 2.9, "gap_is_direct": true, "least_direct_gap_eV": 2.9, "density_g_per_cm3": 4.49, "volume_Å3_per_atom": 14.6, "magnetic_order": "antiferromagnetic", "kind_of_order_is_decided_in_this_method": true, "net_moment_μB_per_formula_unit": 0.0, "dimensions_of_bonding": 3, "is_polar": false, "nearest_neighbours_Å": {"V–O": 1.67, "Mn–O": 2.16, "Mn–F": 2.19, "Ba–O": 2.71, "Ba–F": 2.72}, "neighbours": {"Ba1": "12 O (6 at 2.71 to 2.73 and 6 at 3.17 to 3.38 Å) [distorted BaO₁₂ icosahedron]", "Ba2": "2 F at 2.72 Å and 9 O at 2.81 to 3.01 Å", "Mn": "4 O (2 at 2.16 and 2 at 2.17 Å) and 2 F at 2.19 Å [MnO₄F₂ trigonal prism]", "V1 and V2": "4 O at 1.67 to 1.81 Å [VO₄ tetrahedron, angles 105 to 117°]", "O1": "1 V at 1.68 Å and 3 Ba (1 at 2.73 and 2 at 2.90 Å)", "O2": "2 V at 1.80 and 1.81 Å (113° apart) and 1 Ba at 3.38 Å", "O3": "1 V at 1.67 Å and 3 Ba (1 at 2.81 and 2 at 3.17 Å)", "O4 and O5": "1 V at 1.69 to 1.70 Å, 1 Mn at 2.16 to 2.17 Å (V–O–Mn 134 to 137°) and 2 Ba at 2.71 to 3.01 Å", "F": "2 Mn at 2.19 Å (109° apart) and 2 Ba at 2.72 Å"}, "shortest_distances_of_other_pairs_Å": {"V–V": 3.0, "Ba–V": 3.51, "Mn–V": 3.55, "Mn–Mn": 3.56, "Ba–Mn": 3.94}, "lowest_mixture_of_other_formulas": [{"formula": "Ba2V2O7", "space_group": "P-1", "share_of_atoms": 0.44, "formation_energy_eV_per_atom": -2.956, "structure_is_from": "the Materials Project"}, {"formula": "Mn2V2O7", "space_group": "C2/m", "share_of_atoms": 0.44, "formation_energy_eV_per_atom": -2.33}, {"formula": "BaF2", "space_group": "Fm-3m", "share_of_atoms": 0.12, "formation_energy_eV_per_atom": -4.197, "structure_is_from": "the Materials Project"}], "energy_above_that_mixture_meV_per_atom": -10}, "structure": {"cell": {"a": 14.394, "b": 5.51, "c": 9.628, "beta": 107.06}, "sites": [["Ba", "2a", 0, 0, 0], ["Ba", "4i", 0.3941, 0, 0.6359], ["Mn", "4i", 0.1003, 0, 0.6603], ["V", "4i", 0.2376, 0, 0.2795], ["V", "4i", 0.3699, 0, 0.0892], ["O", "4i", 0.1208, 0, 0.2778], ["O", "4i", 0.2457, 0, 0.0964], ["O", "4i", 0.3869, 0, 0.925], ["O", "8j", 0.0729, 0.256, 0.8151], ["O", "8j", 0.2074, 0.2516, 0.6293], ["F", "4h", 0, 0.231, 0.5]], "relaxed_in": "r²SCAN+U (U = 1.7 eV on Mn and 1 eV on V)", "before_relaxation": {"source": "a calculated one from the Open Quantum Materials Database", "space_group": "C2/m", "cell": {"a": 14.211, "b": 5.495, "c": 9.605, "beta": 107.5}, "sites": [["Ba", "2a", 0, 0, 0], ["Ba", "4i", 0.3942, 0, 0.6357], ["Mn", "4i", 0.1002, 0, 0.6609], ["V", "4i", 0.2354, 0, 0.2784], ["V", "4i", 0.3666, 0, 0.0848], ["O", "4i", 0.1169, 0, 0.282], ["O", "4i", 0.2386, 0, 0.0894], ["O", "4i", 0.3868, 0, 0.9198], ["O", "8j", 0.0735, 0.2557, 0.8152], ["O", "8j", 0.2083, 0.2485, 0.6274], ["F", "4h", 0, 0.2344, 0.5]]}}, "notes_on_the_results": {"notes": ["DFT reaches this structure both by itself and after a learned potential has taken the relaxation's first steps. No distortion of lower symmetry was looked for, except any that an order of spins or orbitals brings, so the crystal may be unstable against one.", "Through its 12 O, Ba1 shares faces with 4 Ba, edges with 2 Ba, 2 Mn and 6 V, and corners with 2 V. Through its 9 O and 2 F, Ba2 shares faces with 2 Ba, edges with 3 Ba, 5 Mn and 4 V, and corners with 2 Ba and 1 V. Through its 4 O and 2 F, Mn shares edges with 6 Ba and 1 Mn, and corners with 4 V. Through its 4 O, V1 shares edges with 4 Ba, and corners with 2 Mn and 1 V (V–O–V 113°). Through its 4 O, V2 shares edges with 3 Ba, and corners with 2 Ba, 2 Mn and 1 V (V–O–V 113°).", "Occupations of the d shells' natural orbitals, out of 1 for each spin, with U = 1.7 eV on Mn and 1 eV on V: Mn, majority 0.99 × 4, 0.97 and minority 0.08, 0.06, 0.04, 0.03 × 2; V1, 0.37, 0.36, 0.33, 0.30, 0.29 in both spins; V2, 0.37, 0.36, 0.33, 0.30, 0.29 in both spins."]}, "run_times": {"relaxation_and_ground_state": ["The learned potential PET-OMat, first guess at the structure, which DFT may not use (25 atoms): 11 s on 4 vCPUs (Intel Xeon).", "r²SCAN+U single point, 13 runs (spin-polarised): from 12 s (25 atoms, 30 k-points) to 83 s (50 atoms, 64 k-points) on 16 vCPUs (AMD EPYC), summing to 4.9 min.", "r²SCAN+U single point, 5 runs (25 atoms, spin-polarised, light settings): from 21 s (24 k-points) to 30 s (25 k-points) on 4 vCPUs (AMD EPYC), summing to 2.0 min.", "r²SCAN+U relaxation, 2 runs (25 atoms, spin-polarised): 19 s (30 k-points, 7 steps) and 23 s (25 k-points, 6 steps) on 16 vCPUs (AMD EPYC).", "r²SCAN+U single point with band energies, 3 runs (50 atoms, 64 k-points, spin-polarised): from 92 s (bands at 15 k-points) to 3.5 min (bands at 94 k-points) on 16 vCPUs (AMD EPYC), summing to 7.5 min.", "Together these used 3.6 vCPU-hours."]}}